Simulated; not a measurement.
{"formula": "YNi2Cu4", "space_group": "I4/mmm", "property": "plasma frequency and Fermi velocity", "method": {"name": "r²SCAN", "program": "The DFT code and BoltzTraP2 26.3.1", "known_error": "In our tests on 28 metals, its plasma frequencies missed the measured ones by 13% in the median and were mostly too high, most of all in the magnets Fe and FeSn, at 1.7 and 2.6 times the measured."}, "notes": ["BoltzTraP2 interpolated the bands from 511 irreducible k-points. The sums over the Fermi surface are at 300 K, without spin–orbit coupling. The plasma frequency is Drude's, unscreened. All electrons are taken to have one mean free path λ, which isn't calculated. Correlations that make electrons heavier are left out."], "structure": {"cell": {"a": 6.223, "c": 4.808}, "sites": [["Y", "2a", 0, 0, 0], ["Ni", "4d", 0, 0.5, 0.25], ["Cu", "8h", 0.3062, 0.3062, 0]], "relaxed_in": "r²SCAN", "starting_structure": "a calculated one from the Alexandria database"}, "values": {"plasma_frequency_eV": 4.17, "rms_fermi_velocity_1e5_m_per_s": 4.54, "resistivity_times_mean_free_path_1e-16_ohm_m2": 13.3, "lowest_plasma_frequency_eV": 3.18, "highest_plasma_frequency_eV": 4.59, "resistivity_times_mean_free_path_along_best_axis_1e-16_ohm_m2": 11.0, "resistivity_times_mean_free_path_along_worst_axis_1e-16_ohm_m2": 22.4}, "ground_state": {"method": "r²SCAN", "program": "dft", "energy_above_hull_meV_per_atom": 69, "magnetic_order": "none"}, "notes_on_the_results": {"notes": ["The plasma frequency is 4.59 eV in the ab plane and 3.18 along c, with a root mean square of 4.17. On their own k-mesh, these sums have 0.43 states per eV and atom at the Fermi level.", "The resistivity times λ is 11.0 × 10⁻¹⁶ Ω m² in the ab plane and 22.4 along c, with a harmonic mean of 13.3."]}, "run_times": {"this_property": ["r²SCAN single point with band energies, 2 runs (7 atoms, 8×8×8 k-mesh): 16 s (bands at 84 k-points) and 16 s (bands at 244 k-points) on 4 vCPUs (AMD EPYC).", "r²SCAN single point with band energies, 3 runs (7 atoms, 8×8×8 k-mesh): from 9 s (bands at 511 k-points) to 11 s (bands at 320 k-points) on 16 vCPUs (AMD EPYC), summing to 30 s.", "BoltzTraP2, band interpolation and Boltzmann transport, 3 runs (7 atoms, 7 bands): from 5 s (244 irreducible k-points) to 7 s (511 irreducible k-points) on 4 vCPUs (AMD EPYC), summing to 18 s.", "Together these used 11 vCPU-minutes."]}}